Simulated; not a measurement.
{"formula": "Ba2CaIn3Sn4", "space_group": "P-4m2", "property": "optical response and colour of a metal", "method": {"name": "r²SCAN", "program": "dft", "known_error": "In our tests on 21 metals, its reflectance near 633 nm missed the measured one by 4 percentage points in the median, but by 19 to 28 in copper, TiN and AuAl₂, and in an earlier test by 38 in VN."}, "notes": ["The spectrum is that of independent particles, without local fields or spin–orbit coupling. The free electrons' damping isn't calculated, but taken as 0.1 eV. The transitions between bands are smeared by 0.1 eV, and their lifetimes, which would smooth peaks and dips, are left out.", "A reflectance is a flat surface's at normal incidence, and the colour is that of its mirror reflection in daylight. They and ε are means over polarisations. The film is free-standing and has that mean ε, and the sunlight is AM1.5G. The sphere is far smaller than the wavelength, and a value for a range is a mean over photon energy. The dip is the lowest clear local minimum from 390 to 750 nm, and its place is only rough.", "The lowest plasmon is taken as the first energy at which ε₁ rises through zero with an ε₂ under 2, or under 5 if that zero is sharp. The strongest peak of energy loss can lie far higher. Over 8 eV ε₁ often grazes zero, so the plasmon can be many eV wide, and another zero could have counted. Its energy hasn't been tested against measurement."], "values": {"unscreened_plasma_energy_of_free_electrons_eV": 3.69, "least_unscreened_plasma_energy_over_polarisations_eV": 3.43, "polarisation_of_plasmon_and_onset": "across c", "lowest_plasmon_eV": 10.75, "interband_onset_eV": null, "reflectance_percent": {"450 nm": 53, "550 nm": 54, "633 nm": 56, "650 nm": 56}, "permittivity_at_633_nm": {"ε1": -2.9, "ε2": 19}, "dip_in_reflectance": {"wavelength_nm": 480, "reflectance_percent": 51}, "interband_ε2": {"0.5 eV": 45, "0.75 eV": 31, "1 eV": 21, "1.25 eV": 22, "1.5 eV": 24, "2 eV": 19, "3 eV": 15, "5 eV": 4.7}, "plasmonic_quality_−ε1/ε2_at_633_nm": 0.15, "colour_CIELAB": {"L*": 78, "a*": 1, "b*": 1, "C*": 2}, "sunlight_absorbed_by_an_opaque_piece_percent": 42, "daylight_through_a_10_nm_film_percent": 26, "width_of_hyperbolic_range_eV": 0.0, "absorption_of_a_small_sphere_in_water_um2_per_um3": {"400 to 700 nm": 16, "700 to 1350 nm": 6.4}, "mean_interband_ε2_from_800_to_2500_nm": 26}, "structure": {"cell": {"a": 5.019, "c": 12.924}, "sites": [["Ba", "2g", 0, 0.5, 0.2635], ["Ca", "1a", 0, 0, 0], ["In", "1b", 0.5, 0.5, 0], ["In", "2g", 0, 0.5, 0.6287], ["Sn", "1c", 0.5, 0.5, 0.5], ["Sn", "1d", 0, 0, 0.5], ["Sn", "2g", 0, 0.5, 0.8546]], "relaxed_in": "r²SCAN", "starting_structure": "a calculated one from the Alexandria database"}, "ground_state": {"method": "r²SCAN", "program": "dft", "energy_above_hull_meV_per_atom": 89, "magnetic_order": "none"}, "notes_on_the_results": {"notes": ["The free electrons' plasma energy is 3.69 eV (3.8 across c and 3.4 along c). The plasmon is given for light polarised across c, where the crystal conducts best. That polarisation's ε₁ first rises through zero at 1.41 eV, but with an ε₂ of 15 that is too damped to count as a plasmon. The lowest zero that is sharp, or has little loss, is the plasmon at 10.75 eV.", "For light polarised across c, the ε₂ of the transitions between bands is already over 1 at 0.3 eV, the lowest energy that is looked at, so no onset is given. A clear window, in which it stays under 1 just above the plasmon, is looked for only where the plasmon lies under 5 eV.", "At 633 nm, by axis, ε is −0.13 + 17i across c and −8.4 + 24i along c. Depending on the polarisation, it reflects 51% across c and 64% along c, a contrast of 12 points by the unrounded values.", "The absorption of a small sphere of it in water has no strong, clear peak between 0.5 and 5 eV, but rises to 106 μm² per μm³ by 5 eV. The sphere's plasmon needs ε₁ near −3.5 and a small ε₂.", "From 0.85 eV to 1.41 eV, ε₁ is negative for one polarisation and positive for another, and that is the widest of several such stretches. But to count as hyperbolic it has to be larger in size than ε₂ in both, and no such range is 0.05 eV wide. Within that stretch it comes nearest at 1.08 eV, where ε is −9.0 + 19i across c and 11 + 30i along c."]}, "run_times": {"this_property": ["r²SCAN single point with independent-particle optics (10 atoms, 196 k-points, 98-point k-mesh for the optics, 167 bands, k·p interpolation between the k-points): 2.3 min on 4 vCPUs (Intel Xeon)."]}}